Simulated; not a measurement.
{"formula": "La8Zn2Ga", "space_group": "C2/m", "property": "optical response and colour of a metal", "method": {"name": "r²SCAN", "program": "dft", "known_error": "In our tests on 21 metals, its reflectance near 633 nm missed the measured one by 4 percentage points in the median, but by 19 to 28 in copper, TiN and AuAl₂, and in an earlier test by 38 in VN."}, "notes": ["The spectrum is that of independent particles, without local fields or spin–orbit coupling. The free electrons' damping isn't calculated, but taken as 0.1 eV. The transitions between bands are smeared by 0.1 eV, and their lifetimes, which would smooth peaks and dips, are left out.", "A reflectance is a flat surface's at normal incidence, and the colour is that of its mirror reflection in daylight. They and ε are means over polarisations. The film is free-standing and has that mean ε, and the sunlight is AM1.5G. The sphere is far smaller than the wavelength, and a value for a range is a mean over photon energy.", "r²SCAN misplaces the f levels of La, so the transitions from or to them are unreliable.", "The lowest plasmon is taken as the first energy at which ε₁ rises through zero with an ε₂ under 2, or under 5 if that zero is sharp. The strongest peak of energy loss can lie far higher. Over 8 eV ε₁ often grazes zero, so the plasmon can be many eV wide, and another zero could have counted. Its energy hasn't been tested against measurement."], "structure": {"cell": {"a": 18.898, "b": 5.16, "c": 7.539, "beta": 112.51}, "sites": [["La", "4i", 0.086, 0, 0.4618], ["La", "4i", 0.1718, 0, 0.9916], ["La", "4i", 0.3045, 0, 0.6808], ["La", "4i", 0.481, 0, 0.2292], ["Zn", "4i", 0.3285, 0, 0.3034], ["Ga", "2a", 0, 0, 0]], "relaxed_in": "r²SCAN", "starting_structure": "a calculated one from the Alexandria database"}, "values": {"unscreened_plasma_energy_of_free_electrons_eV": 2.37, "least_unscreened_plasma_energy_over_polarisations_eV": 2.15, "polarisation_of_plasmon_and_onset": "in the direction in which the crystal conducts best", "lowest_plasmon_eV": 11.15, "interband_onset_eV": null, "reflectance_percent": {"450 nm": 68, "550 nm": 67, "633 nm": 67, "650 nm": 67}, "permittivity_at_633_nm": {"ε1": -11, "ε2": 25}, "interband_ε2": {"0.5 eV": 86, "0.75 eV": 68, "1 eV": 55, "1.25 eV": 45, "1.5 eV": 36, "2 eV": 24, "3 eV": 9.5, "5 eV": 4.2}, "plasmonic_quality_−ε1/ε2_at_633_nm": 0.46, "colour_CIELAB": {"L*": 85, "a*": 0, "b*": 0, "C*": 0}, "sunlight_absorbed_by_an_opaque_piece_percent": 32, "daylight_through_a_10_nm_film_percent": 19, "width_of_hyperbolic_range_eV": 0.0, "absorption_of_a_small_sphere_in_water_um2_per_um3": {"400 to 700 nm": 15, "700 to 1350 nm": 3.6}, "mean_interband_ε2_from_800_to_2500_nm": 56}, "ground_state": {"method": "r²SCAN", "program": "dft", "energy_above_hull_meV_per_atom": 28, "magnetic_order": "none"}, "notes_on_the_results": {"notes": ["The free electrons' plasma energy is 2.37 eV (2.7 nearly perpendicular to the bc plane, 2.3 at 4° from c and 2.2 along b). The plasmon is given for light polarised in the direction in which the crystal conducts best. With the transitions between bands, the lowest plasmon lies at 11.15 eV, where that polarisation's ε₁ rises through zero and ε₂, with the free electrons' part, is 0.62.", "For light polarised in the direction in which the crystal conducts best, the ε₂ of the transitions between bands is already over 1 at 0.3 eV, the lowest energy that is looked at, so no onset is given. A clear window, in which it stays under 1 just above the plasmon, is looked for only where the plasmon lies under 5 eV.", "At 633 nm, depending on the polarisation, the reflectance runs from 65 to 69%, a contrast of 4 points.", "The absorption of a small sphere of it in water has no strong, clear peak between 0.5 and 5 eV, but rises to 123 μm² per μm³ by 5 eV. The sphere's plasmon needs ε₁ near −3.5 and a small ε₂.", "From 0.35 eV to 1.34 eV, ε₁ is negative for one polarisation and positive for another. But to count as hyperbolic it has to be larger in size than ε₂ in both, and no such range is 0.05 eV wide. Within that stretch it comes nearest at 0.56 eV, where ε is −15 + 85i nearly perpendicular to the bc plane and 13 + 76i along b."]}, "run_times": {"this_property": ["r²SCAN single point with independent-particle optics (11 atoms, 200 k-points, 100-point k-mesh for the optics, 252 bands, k·p interpolation between the k-points): 1.9 min on 16 vCPUs (Intel Xeon)."]}}